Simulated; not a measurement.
{"formula": "MgTiSn4", "space_group": "I4/mcm", "property": "magnetic ground state among collinear orders", "method": {"name": "r²SCAN", "program": "dft", "known_error": "On metals with no moment on V to Ni or in an f shell in our tests, it told rightly whether a magnet has a net moment or is an antiferromagnet in 4 of 7, gave moments to 7 of 18 that have no magnetic order, and made weak magnets' moments several times too large. Its competing phases and elements may have used any of our builds. Put on one zero, their energies agreed within 0.13 meV per atom in nine of ten, but about one magnetic run in fifty ended in another state."}, "notes": ["The moments are spins alone, and a site's is that within a sphere whose radius is about 0.4 of its atom's shortest bond.", "The values with spin–orbit coupling rest on a further run, with no atom moved and the spins started along c. All the others leave it out.", "r²SCAN puts grey tin, the reference for Sn, about 0.1 eV per atom too far below white tin, the metal (against the real difference in Mehl et al., arXiv:2010.07168). So a metal's formation energy can be about 0.1 eV too high for each Sn atom, as our fit to measured intermetallics also finds, with a wide scatter. That changes its energy above the hull only where elemental Sn is a competing phase.", "r²SCAN can give a metal moments that are too large, or that the real one lacks, and can choose the wrong order."], "caution": "Some of these results are doubtful; see the notes after them.", "structure": {"cell": {"a": 6.998, "c": 11.71}, "sites": [["Mg", "4c", 0, 0, 0], ["Ti", "4a", 0, 0, 0.25], ["Sn", "16l", 0.1569, 0.6569, 0.1413]], "relaxed_in": "r²SCAN", "starting_structure": "a calculated one from the Alexandria database"}, "values": {"magnetic_order": "antiferromagnetic", "kind_of_order_is_decided_in_this_method": true, "net_moment_μB_per_formula_unit": 0.0, "site_moments_μB": {"Ti": [0.81, -0.81]}, "with_spin_orbit": {"sizes_of_spin_moments_μB": {"Ti": 0.83}}, "without_it_on_the_same_k_points": {"sizes_of_spin_moments_μB": {"Ti": 0.83}}, "list_of_orders": [{"order": "the ground state's order (spins opposed in none of the Ti–Ti pairs at 4.93 Å and all at 5.88 Å)", "energy_meV_per_magnetic_atom": -15.1}, {"order": "parallel spins", "energy_meV_per_magnetic_atom": 0}, {"order": "spins opposed in half of the Ti–Ti pairs at 4.93 Å and all at 5.88 Å (0.6 μB on Ti)", "energy_meV_per_magnetic_atom": 14.1}, {"order": "spins opposed in half of the Ti–Ti pairs at 4.93 Å and none at 5.88 Å (0.6 μB on Ti)", "energy_meV_per_magnetic_atom": 15.6}]}, "ground_state": {"method": "r²SCAN", "program": "dft", "energy_above_hull_meV_per_atom": 131}, "notes_on_the_results": {"notes": ["By their coarse meshes of k-points, the list's energies can be several meV off.", "Spins are parallel out to 4.95 Å, and opposed in all of the Ti–Ti pairs at 5.85 Å and in none at 7.00 Å. The spins form alternating (001) layers, 5.9 Å apart.", "This is the lowest state found from eight collinear starts. The list's distances and energies, per Ti, are from rougher runs with fewer k-points, on the structure relaxed from parallel spins. With the two compared states relaxed and with the full k-points, this state lies 18.4 meV per Ti below parallel spins. The list leaves out further states, from +15.6 up."]}}